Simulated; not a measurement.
{"formula": "Np2BrF6", "space_group": "C2/m", "property": "refractive index and optical absorption", "method": {"name": "r²SCAN by independent particles, moved to HSE06's gap, without excitons, local fields, phonons or spin–orbit coupling", "program": "dft", "known_error": "In our test on PbTe, whose gap spin–orbit coupling nearly closes, this method falsely made it a solar cell of 28% efficiency."}, "notes": ["In a magnet one shift for all transitions is crude, and those within an ion's own shell, which colour many such crystals, are missing. With Np, spin–orbit coupling could lower the edge by anything from almost nothing to about 1.2 eV, and no value from this spectrum is corrected for that. If p, d or f levels of Np form a band edge, spin–orbit coupling mixes them, which can brighten a weak or forbidden transition, though not one that parity forbids, and can shrink the spread between polarisations. r²SCAN misplaces the f levels of Np, so the transitions from or to them are unreliable.", "Spin–orbit coupling, which is left out, splits a partly filled f shell, and may change the gap and this spectrum markedly.", "The onsets share the error of HSE06's gap. We have no test on such magnets, and in our tests on four magnetic dioxides of actinides HSE06 missed the measured gap by 0.3 eV on average.", "Coordinates of k are in the reciprocal axes of the conventional cell.", "The remaining notes are on the crystal's structure and ground state.", "A partly filled 5f shell has several states in r²SCAN, and a calculation can end in one that is up to 0.1 eV per atom above the lowest, with another gap and another ranking of the magnetic orders. An order of the 5f electrons can distort a crystal far more here than it really does: in our tests it strained a cubic one by 3.5%.", "The ground state's moments on neptunium are the spins alone, without the orbital moments that spin–orbit coupling brings. The real moments on neptunium, and their order, may be quite different, or they may vanish.", "r²SCAN puts the filled 5f levels of neptunium too high and the empty ones too low, so the real gap may be much wider than r²SCAN's, as it was by 1.5 to 2 eV in our tests of three dioxides.", "The ground state's two gaps alone don't show whether spin–orbit coupling has inverted the bands.", "r²SCAN can choose the wrong magnetic order, or give one to a crystal that really has none."], "caution": "Some of these results are doubtful; see the notes after them.", "structure": {"cell": {"a": 11.648, "b": 4.1, "c": 7.349, "beta": 124.57}, "sites": [["Np", "4i", 0.296, 0, 0.2931], ["Br", "2a", 0, 0, 0], ["F", "4i", 0.2061, 0, 0.5399], ["F", "4i", 0.2301, 0, 0.8919], ["F", "4i", 0.4955, 0, 0.6584]], "relaxed_in": "r²SCAN", "starting_structure": "a calculated one from the Alexandria database"}, "values": {"refractive_index_at_long_wavelengths": 3.73, "electronic_permittivity": 21.3, "refractive_index_at_589_nm": 1.74, "refractive_index_at_589_nm_by_polarisation": {"nearly perpendicular to the bc plane": 1.47, "at 9° from c": 1.87, "along b": 1.89}, "birefringence_at_long_wavelengths": 5.791, "birefringence_at_589_nm": 0.418, "abbe_number": null, "onset_of_direct_absorption_at_1_per_μm_eV": 0.33, "onset_above_band_gap_eV": 0.07, "onset_of_direct_absorption_at_10_per_μm_eV": 0.37, "direct_absorption_at_589_nm_per_μm": 3.5, "efficiency_of_an_ideal_solar_cell_0.5_μm_thick_by_direct_absorption_percent": 1.9}, "ground_state": {"method": "r²SCAN", "program": "dft", "energy_above_hull_meV_per_atom": 41, "magnetic_order": "ferromagnetic", "kind_of_order_is_decided_in_this_method": false}, "notes_on_the_results": {"notes": ["Spin–orbit coupling takes much of r²SCAN's gap, so this spectrum, which lacks it, may be far from the real one.", "Every transition is moved up by 0.15 eV, which makes the least direct gap 0.33 eV, as in HSE06. The band gap in HSE06 is 0.26 eV, and without phonons nothing is absorbed between the two.", "The transition across r²SCAN's least direct gap, at a point near k = (1, 0.41, 0), is weak: its Kane energy 2|p|²/m is 0.07 eV, as a mean over polarisations. No transition at that point up to 3.0 eV higher has a mean Kane energy of 1 eV. But absorption is strong just above that gap, so the transition across the least direct gap doesn't describe the edge.", "Some polarisation reaches 1 per μm at 0.33 eV, and at 0.95 eV all of them do, a spread of 0.62 eV. The first polarisation lies nearly perpendicular to the bc plane and the last at 8° from c, 86° apart.", "Up to 7 eV, the mean ε₂, smoothed by 0.1 eV, has 5 peaks, of which the lowest in energy and the most prominent are 39 at 0.4 eV, 0.68 at 2.2 eV, 0.87 at 3.6 eV and 1.1 at 5.2 eV.", "Light of 589 nm lies above the direct gap, so the index there is the real part of a complex one, which we haven't tested and which can change fast with the wavelength. The mean index doesn't rise from 656 nm to 486, where it is 1.70 and 1.70, so it has no Abbe number.", "The mean indices, the absorption, its onsets and the efficiency are from n and k averaged over the three principal polarisations, whose permittivities are the eigenvalues of the complex tensor. The electronic permittivity is the mean of those eigenvalues in the static limit, and so needn't be the mean index squared. At 589 nm the three polarisations have indices of 1.47, 1.87 and 1.89, and coefficients 4πk/λ of 4.4, 1.8 and 4.5 per μm. The onsets that are given for single polarisations are for linear ones, which needn't be these. Where the polarisations differ much, a real film or powder can be far from their mean, depending on its grains' size and orientation.", "Sunlight (AM1.5G) offers 69.0 mA/cm² above the band gap of 0.26 eV, of which a film 500 nm thick on a mirror, with no reflection at its front, absorbs 42.8 by direct transitions. With only the radiative loss of a perfect absorber with that gap, a film's efficiency would be 1.9%.", "At photon energies where a polarisation has a negative ε₁ and an ε₂ under 0.05, it reflects light and hardly absorbs it, so its k counts as zero in the absorption, the onsets and the efficiency. That holds for a uniform film, and for these smeared lines, which have no far tails. Lines with tails could absorb much of that light, and so could a film of very fine grains, unless all three ε₁ are negative. Counting that k would raise the efficiency from 1.9 to 2.9%. Part of the solar current comes from photon energies at which a polarisation has a negative ε₁, and a flat face would reflect over 90% of its light. Leaving those k out would lower the efficiency from 1.9 to 1.2%.", "Where absorption is strong near so narrow a direct gap, a small error in that gap changes the index greatly, even at long wavelengths. So the index, the permittivity and any birefringence may be far off.", "The remaining notes are on the crystal's structure and ground state.", "The crystal's relaxation began in space group Immm with 9 atoms in the primitive cell, and didn't keep that symmetry.", "The magnetic order is undecided, since an order that lay near or below parallel spins in rougher runs has no final run on this structure."]}, "run_times": {"this_property": ["HSE06 single point with band energies, 3 runs (9 atoms, 45 k-points, spin-polarised): from 4.0 min (bands at 8 k-points) to 8.4 min (bands at 14 k-points) on 16 vCPUs (Intel Xeon), summing to 16 min.", "PBEsol+U single point, 2 runs (9 atoms, 24 k-points, spin-polarised): 15 to 19 s each on 4 vCPUs (Intel Xeon).", "PBEsol+U search for the lowest filling of the orbitals (9 atoms, 24 k-points, spin-polarised, light settings): 64 s on 4 vCPUs (Intel Xeon).", "r²SCAN single point with independent-particle optics, 2 runs (9 atoms, 288 k-points, spin-polarised): 54 s (1 k-point for the optics, 36 empty bands) and 2.1 min (55 empty bands, k·p interpolation between the k-points) on 16 vCPUs.", "Together these used 5.3 vCPU-hours."]}}